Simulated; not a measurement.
{"formula": "K3Mn2I2Cl5", "space_group": "I4/mmm", "property": "refractive index and optical absorption", "method": {"name": "r²SCAN+U+rVV10 by independent particles, moved to HSE06's gap, without excitons, local fields, phonons or spin–orbit coupling", "program": "dft", "known_error": "We have no test on magnets, and in our tests on 54 other crystals with direct gaps over 1.2 eV, it missed the refractive index measured below the gap by 3% on average."}, "notes": ["In a magnet one shift for all transitions is crude, and those within an ion's own shell, which colour many such crystals, are missing. If p, d or f levels of I form a band edge, spin–orbit coupling mixes them, which can brighten a weak or forbidden transition, though not one that parity forbids.", "Spin–orbit coupling, which is left out, narrows the band gap by an estimated 0.19 eV, and may move the onsets by as much.", "The onsets share the error of HSE06's gap. We have no test on such salts of divalent manganese, and in our tests on ten ionic halides without moments, to which it gave 4 to 6 eV, HSE06 was 1.1 to 2.6 eV narrower than the measured band gap.", "The remaining notes are on the crystal's structure and ground state.", "In our tests on five chlorides and bromides, the gap in r²SCAN with a U was up to 1.5 eV too narrow.", "With spin–orbit coupling a gap in r²SCAN+U+rVV10 is usually too narrow, so it needn't be nearer the real one than the gap without.", "r²SCAN+U+rVV10 can choose the wrong magnetic order, or give one to a crystal that really has none."], "values": {"refractive_index_at_long_wavelengths": 1.79, "electronic_permittivity": 3.22, "refractive_index_at_589_nm": 1.83, "refractive_index_at_589_nm_by_polarisation": {"across c": 1.82, "along c": 1.86}, "birefringence_at_long_wavelengths": 0.038, "birefringence_at_589_nm": 0.045, "abbe_number": 31, "onset_of_direct_absorption_at_1_per_μm_eV": 4.95, "onset_above_band_gap_eV": 0.1, "onset_of_direct_absorption_at_10_per_μm_eV": 5.1, "direct_absorption_at_589_nm_per_μm": 0, "efficiency_of_an_ideal_solar_cell_0.5_μm_thick_by_direct_absorption_percent": 0.0}, "structure": {"cell": {"a": 5.034, "c": 27.229}, "sites": [["K", "2a", 0, 0, 0], ["K", "4e", 0, 0, 0.1701], ["Mn", "4e", 0, 0, 0.4068], ["I", "4e", 0, 0, 0.3018], ["Cl", "2b", 0, 0, 0.5], ["Cl", "8g", 0, 0.5, 0.0889]], "relaxed_in": "r²SCAN+U+rVV10 (U = 1.7 eV on Mn)", "starting_structure": "a calculated one from the Alexandria database"}, "ground_state": {"method": "r²SCAN+U+rVV10", "program": "dft", "energy_above_hull_meV_per_atom": 2, "magnetic_order": "antiferromagnetic"}, "notes_on_the_results": {"notes": ["Every transition is moved up by 0.69 eV, which makes the least direct gap 4.94 eV, as in HSE06. The band gap in HSE06 is 4.85 eV, and without phonons nothing is absorbed between the two.", "The transition across r²SCAN+U+rVV10's least direct gap is weak: its Kane energy 2|p|²/m is 0.45 eV, as a mean over polarisations (0.00 across c and 1.4 along c). The first transition at that point whose mean Kane energy is 1 eV or more lies 1.30 eV higher.", "The polarisations' onsets lie close together: their spread, from where one reaches 1 per μm to where all do, is 0.06 eV.", "Up to 12 eV, the mean ε₂, smoothed by 0.1 eV, has peaks of 2.8 at 6.8 eV, 5.1 at 7.7 eV and 4.2 at 8.7 eV."]}, "run_times": {"this_property": ["HSE06 single point with band energies (24 atoms, 15 k-points, bands at 7 k-points, spin-polarised): 32 s on 32 vCPUs (AMD EPYC).", "r²SCAN+U+rVV10 single point with independent-particle optics (24 atoms, 64 k-points, 32-point k-mesh for the optics, 268 bands, k·p interpolation between the k-points, spin-polarised): 2.7 min on 16 vCPUs (Intel Xeon).", "r²SCAN+U+rVV10 single point with independent-particle optics (24 atoms, 64 k-points, 1 k-point for the optics, 79 empty bands, spin-polarised): 67 s on 16 vCPUs (Intel Xeon).", "Together these used 78 vCPU-minutes."]}}